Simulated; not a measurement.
{"formula": "Ag(C2H6N2S)(CN)", "space_group": "P-1", "property": "dielectric response", "method": {"name": "r²SCAN perturbation theory for the field, and r²SCAN+rVV10 finite displacements for the vibrations, at 0 K", "program": "dft", "known_error": "In our tests against measurements, in r²SCAN, electronic permittivities under 5, in transition metals' compounds, were typically 10% off (4 crystals), and static ones under 20 were 4% off (85, mostly measured at room temperature), but no tested crystal was molecular or hydrogen-bonded."}, "notes": ["Harmonic stretches of bonds to H lie several per cent above the real ones.", "Any group that turns in the real crystal, and would add to the static permittivity, is held here in one orientation.", "The indices and the reflectance, at normal incidence, hold well below the gap and above the vibrations, and the polarisability is by Clausius and Mossotti's relation. A single permittivity is a mean over directions, and the single index and the reflectance follow from the mean electronic permittivity. The principal indices are listed lowest first, and the birefringence is their spread.", "Tensors have x along a and y in the plane of a and b, and a Born tensor is that of the atom at its site's listed position, with a row for each direction of the field. An element's sites are numbered in the structure's order.", "The listed frequencies are harmonic, at Γ and transverse, with each degenerate set given once. Stability away from Γ wasn't calculated.", "The remaining notes are on the crystal's structure and ground state.", "r²SCAN+rVV10 puts Cu's and Ag's filled d levels too high, so such a compound's gap is typically 0.6 to 1.1 eV too narrow, and can close."], "caution": "Some of these results are doubtful; see the notes after them.", "structure": {"cell": {"a": 3.979, "b": 9.26, "c": 9.59, "alpha": 115.69, "beta": 98.68, "gamma": 94.2}, "sites": [["Ag", "2i", 0.2078, 0.1416, 0.0207], ["C", "2i", 0.1232, 0.1192, 0.2231], ["C", "2i", 0.3102, 0.5852, 0.3804], ["C", "2i", 0.4184, 0.7202, 0.217], ["N", "2i", 0.0903, 0.1186, 0.3416], ["N", "2i", 0.2546, 0.6018, 0.2357], ["N", "2i", 0.3623, 0.1614, 0.6632], ["H", "2i", 0.1526, 0.473, 0.3578], ["H", "2i", 0.0964, 0.5115, 0.1385], ["H", "2i", 0.2401, 0.6876, 0.4776], ["H", "2i", 0.2428, 0.0701, 0.6786], ["H", "2i", 0.2993, 0.1577, 0.5541], ["H", "2i", 0.5798, 0.577, 0.4156], ["S", "2i", 0.3329, 0.7119, 0.0309]], "relaxed_in": "r²SCAN+rVV10", "starting_structure": "a measured one from the Crystallography Open Database"}, "values": {"static_permittivity": 4.72, "electronic_permittivity": 3.19, "ionic_permittivity": 1.53, "refractive_index": 1.79, "principal_refractive_indices": [1.647, 1.776, 1.926], "birefringence": 0.278, "reflectance_below_the_gap": 0.08, "electronic_polarisability_Å3_per_formula_unit": 15.7, "static_permittivity_tensor": [[5.1, -0.17, 0.67], [-0.17, 4.57, -0.21], [0.67, -0.21, 4.48]], "electronic_permittivity_tensor": [[3.02, 0.29, 0.06], [0.29, 3.35, -0.37], [0.06, -0.37, 3.2]], "born_charges_e": [{"site": "Ag", "mean": 0.68, "tensor": [[0.93, -0.14, 0.12], [-0.15, 0.75, 0.07], [0.16, 0, 0.36]]}, {"site": "C1", "mean": -0.08, "tensor": [[-0.33, 0.08, -0.31], [0.11, -0.3, -0.55], [-0.26, -0.31, 0.38]]}, {"site": "C2", "mean": 0.38, "tensor": [[0.25, -0.07, -0.02], [-0.01, 0.33, -0.3], [0.02, -0.29, 0.55]]}, {"site": "C3", "mean": 1.39, "tensor": [[0.45, 0.77, 0.58], [0.87, 1.82, -0.59], [0.41, -0.14, 1.9]]}, {"site": "N1", "mean": -0.97, "tensor": [[-0.59, -0.16, 0.11], [-0.15, -0.67, 0.35], [0.08, 0.29, -1.65]]}, {"site": "N2", "mean": -1.15, "tensor": [[-0.77, -0.56, -0.1], [-0.77, -1.76, 0.17], [0, 0.18, -0.92]]}, {"site": "N3", "mean": -1.18, "tensor": [[-0.9, -0.34, -0.64], [-0.35, -0.94, -0.2], [-0.4, -0.1, -1.71]]}, {"site": "H1", "mean": 0.05, "tensor": [[0.07, -0.1, -0.03], [-0.14, 0, 0.01], [-0.02, 0.04, 0.07]]}, {"site": "H2", "mean": 0.51, "tensor": [[0.56, 0.21, 0.33], [0.28, 0.57, 0.56], [0.22, 0.36, 0.41]]}, {"site": "H3", "mean": 0.05, "tensor": [[0.13, 0.03, 0.02], [0, -0.04, 0.08], [0.02, -0.01, 0.05]]}, {"site": "H4", "mean": 0.49, "tensor": [[0.54, 0.32, -0.04], [0.24, 0.69, 0.01], [-0.07, 0, 0.23]]}, {"site": "H5", "mean": 0.67, "tensor": [[0.37, -0.13, 0.17], [-0.1, 0.31, -0.18], [0.15, -0.3, 1.32]]}, {"site": "H6", "mean": -0.01, "tensor": [[-0.1, 0, 0.03], [0.12, 0.03, 0.1], [-0.12, 0.09, 0.04]]}, {"site": "S", "mean": -0.82, "tensor": [[-0.62, 0.1, -0.23], [0.04, -0.79, 0.45], [-0.2, 0.2, -1.04]]}], "infrared_active_frequencies_cm-1": [36, 63, 100, 108, 125, 137, 157, 176, 179, 191, 219, 251, 297, 337, 417, 505, 587, 600, 658, 748, 788, 1003, 1135, 1157, 1192, 1320, 1445, 1474, 1490, 1545, 1602, 1658, 2156, 3006, 3075, 3116, 3292, 3412, 3469], "permittivity_that_each_adds": [0.23, 0.07, 0.31, 0.1, 0.09, 0.1, 0.06, 0.05, 0.13, 0.02, 0.0, 0.01, 0.03, 0.04, 0.0, 0.02, 0.04, 0.02, 0.06, 0.01, 0.02, 0.0, 0.0, 0.01, 0.0, 0.01, 0.0, 0.0, 0.0, 0.0, 0.02, 0.02, 0.0, 0.0, 0.0, 0.0, 0.02, 0.01, 0.01], "other_optical_frequencies_cm-1": [21, 56, 58, 72, 93, 110, 121, 134, 146, 154, 174, 201, 226, 236, 254, 298, 343, 416, 502, 564, 604, 677, 745, 785, 996, 1135, 1145, 1185, 1323, 1447, 1470, 1495, 1552, 1594, 1694, 2159, 3008, 3076, 3116, 3303, 3401, 3455], "highest_polar_longitudinal_frequency_cm-1": 3483}, "ground_state": {"method": "r²SCAN+rVV10", "program": "dft", "energy_above_hull_meV_per_atom": 170, "magnetic_order": "none"}, "notes_on_the_results": {"notes": ["Of the 1.53 that the ions add to the mean permittivity, 0.31 comes from the vibration at 100 cm⁻¹ (kinetic energy 45% N, 37% C and 11% H), 0.23 from that at 36 cm⁻¹ (34% Ag, 28% N and 25% C) and 0.13 from that at 179 cm⁻¹ (76% N and 15% C). The polar vibrations' mean frequency, weighted by what each adds and taken over inverse squares, is 78 cm⁻¹.", "The lowest optical vibration's kinetic energy is 84% Ag, and the highest one's 91% H.", "The lowest vibration at Γ, at 21 cm⁻¹, is too near zero to tell whether the crystal would distort.", "The structure's symmetry forbids piezoelectricity.", "The remaining notes are on the crystal's structure and ground state.", "Its volume ends 7% smaller than in the measured structure from which it began. The calculation leaves out thermal and zero-point expansion."]}, "run_times": {"this_property": ["r²SCAN+rVV10 finite-difference Γ-point phonons with their ground state (28 atoms, 40 k-points): 10 min on 16 vCPUs (Intel Xeon).", "r²SCAN DFPT permittivity and Born charges with their ground state (28 atoms, 40 k-points, further k-points of its own for the field's response): 46 s on 16 vCPUs (Intel Xeon).", "Together these used 3.0 vCPU-hours."]}}